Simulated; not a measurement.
{"formula": "BiPtAlO6", "space_group": "P-31c", "property": "relaxed structure and formation energy", "method": {"name": "r²SCAN", "program": "dft", "known_error": "On oxides and halides in our tests, it missed measured formation enthalpies by 0.07 eV per atom and volumes by 1% on average. Its competing phases and elements may have used any of our builds. Put on one zero, their energies agreed within 0.13 meV per atom in nine of ten, but about one magnetic run in fifty ended in another state."}, "notes": ["A learned potential took the relaxation's first steps, and DFT finished it. No distortion of lower symmetry was looked for, except any that an order of spins or orbitals brings, so the crystal may be unstable against one.", "The values with spin–orbit coupling rest on a further run, with no atom moved. All the others leave it out. In our tests on four compounds of Pb, formation energies lay 0.12 eV per atom below measured enthalpies on average without the coupling, and 0.03 below with it.", "The hull is built from a list of measured and predicted phases of these elements, in the same method. Most of those were relaxed by a learned potential and then loosely by DFT, which in a few left the potential's cell as it was.", "In our tests the cohesive energies of 22 transition metals missed by 0.4 eV per atom on average, and a compound carries its elements' errors in proportion.", "Without spin–orbit coupling, which lowers free atoms of Tl, Pb, Bi and Po, the cohesive energy is too high.", "Our list of phases has no other structure of this formula, so none was compared."], "caution": "Some of these results are doubtful; see the notes after them.", "values": {"formation_energy_eV_per_atom": -1.471, "energy_above_hull_meV_per_atom": 75, "cohesive_energy_eV_per_atom": 4.65, "band_gap_eV": 0.0, "states_at_fermi_level_per_eV_per_atom": null, "unenhanced_sommerfeld_coefficient_mJ_per_K2_per_mol_of_atoms": null, "density_g_per_cm3": 8.77, "volume_Å3_per_atom": 11.08, "magnetic_order": "none", "formation_energy_with_spin_orbit_eV_per_atom": -1.429, "band_gap_with_spin_orbit_eV": 0.0, "states_at_fermi_level_with_spin_orbit_per_eV_per_atom": null, "dimensions_of_bonding": 3, "is_polar": false, "nearest_neighbours_Å": {"Al–O": 1.89, "Pt–O": 1.99, "Bi–O": 2.16}, "neighbours": {"Bi": "6 O at 2.16 Å [BiO₆ octahedron]", "Pt": "6 O at 1.99 Å [PtO₆ octahedron, angles 81 to 94°]", "Al": "6 O at 1.89 Å [AlO₆ octahedron, angles 85 to 92°]", "O": "1 Al at 1.89 Å, 1 Pt at 1.99 Å and 1 Bi at 2.16 Å"}, "shortest_distances_of_other_pairs_Å": {"Pt–Al": 2.91, "Bi–Pt": 3.69, "Bi–Al": 3.69}, "lowest_mixture_of_other_formulas": [{"formula": "Bi3Pt3O11", "space_group": "Pn-3", "share_of_atoms": 0.63, "formation_energy_eV_per_atom": -0.992, "structure_is_from": "the Materials Project"}, {"formula": "Al2O3", "space_group": "R-3c", "share_of_atoms": 0.278, "formation_energy_eV_per_atom": -3.308, "structure_is_from": "the Materials Project"}, {"formula": "O2", "space_group": "C2/m", "share_of_atoms": 0.093, "formation_energy_eV_per_atom": -0.028, "structure_is_from": "the Materials Project"}], "energy_above_that_mixture_meV_per_atom": 75}, "structure": {"cell": {"a": 5.035, "c": 9.086}, "sites": [["Bi", "2b", 0, 0, 0], ["Pt", "2c", "1/3", "2/3", 0.25], ["Al", "2d", "2/3", "1/3", 0.25], ["O", "12i", 0.0142, 0.3627, 0.6337]], "relaxed_in": "r²SCAN", "before_relaxation": {"source": "a calculated one from the Alexandria database", "space_group": "P-31c", "cell": {"a": 5.125, "c": 9.483}, "sites": [["Bi", "2b", 0, 0, 0], ["Pt", "2c", "1/3", "2/3", 0.25], ["Al", "2d", "2/3", "1/3", 0.25], ["O", "12i", 0.0118, 0.3694, 0.6374]]}}, "notes_on_the_results": {"notes": ["Through its 6 O, Bi shares corners with 6 Pt and 6 Al. Through its 6 O, Pt shares edges with 3 Al, and corners with 6 Bi. Through its 6 O, Al shares edges with 3 Pt, and corners with 6 Bi.", "The formation energy is relative to rhombohedral Bi, fcc Pt, fcc Al and O₂ molecules.", "No lower state came from starting with parallel spins.", "It has no gap, as the valence and conduction bands overlap, by at least 0.38 eV.", "With spin–orbit coupling it has no gap, as the valence and conduction bands overlap by at least 0.32 eV. Without it there is none, as they overlap by at least 0.38 eV. The two overlaps come from different k-points, so a change in them needn't all be the coupling's.", "Its bands, in r²SCAN, touch or overlap only slightly, and that functional can close a real gap.", "No value is given for the states at the Fermi level or the Sommerfeld coefficient, since the states vary too steeply with energy there for an average to describe them."]}, "run_times": {"relaxation_and_ground_state": ["The learned potential PET-MAD, first guess at the structure, which DFT may not use (18 atoms): 12 s on 4 vCPUs (AMD EPYC).", "r²SCAN single point, 4 runs (18 atoms): from 9 s (144 k-points, light settings) to 15 s (144 k-points, spin-polarised, light settings) on 4 vCPUs (AMD EPYC), summing to 47 s.", "r²SCAN single point (18 atoms, 600 k-points): 11 s on 16 vCPUs (AMD EPYC).", "r²SCAN relaxation (18 atoms, 256 k-points, 5 steps): 13 s on 16 vCPUs (AMD EPYC).", "r²SCAN single point with band energies, 3 runs (18 atoms, 320 k-points): from 8 s (bands at 27 k-points) to 18 s (bands at 474 k-points) on 16 vCPUs (AMD EPYC), summing to 37 s.", "r²SCAN single point with density of states (18 atoms, 144 k-points, 1,152-point k-mesh for the density of states): 10 s on 16 vCPUs (AMD EPYC).", "r²SCAN+SOC single point with density of states (18 atoms, 144 k-points, 1,152-point k-mesh for the density of states): 32 s on 16 vCPUs (AMD EPYC).", "r²SCAN+SOC single point with band energies (18 atoms, 144 k-points, bands at 11 k-points): 12 s on 16 vCPUs (AMD EPYC).", "Together these used 35 vCPU-minutes."]}}